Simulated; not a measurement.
{"formula": "C24H20BNa", "space_group": "I-42m", "property": "second-order optical susceptibility", "method": {"name": "r²SCAN perturbation theory to third order, for the electrons at low frequency with the ions held, on the structure from r²SCAN+rVV10", "program": "The DFT code, with our own scripts for the figures over directions", "known_error": "In our tests on 17 crystals with gaps over 1.5 eV in r²SCAN, a main entry was typically 15% from the one measured with infrared light and at worst 3 times it, in NaNO₂, and small entries were far rougher."}, "notes": ["The response has local fields but no excitons, and keeps r²SCAN's own gap, which is about 4.1 eV on its k-mesh, though a mesh can miss the band edges.", "d is half of χ⁽²⁾, in Voigt's notation with x, y and z along a, b and c. Symmetry, and Kleinman's at low frequency, gives the entries that aren't listed, and all change sign in the inverted crystal.", "A powder's d is Kurtz and Perry's root mean square over orientations, which ignores phase matching. The largest d is a size, without its sign.", "Miller's ratio is the powder's d over the cube of the mean linear susceptibility.", "The groups that contain hydrogen are held in one orientation here. In a real crystal such groups often turn or are disordered, which can average their share of the effect away.", "The remaining notes are on the crystal's structure and ground state.", "The gap in r²SCAN+rVV10 is typically 20 to 30% too narrow, by our tests."], "structure": {"cell": {"a": 11.332, "c": 7.126}, "sites": [["Na", "2a", 0, 0, 0], ["B", "2b", 0, 0, 0.5], ["C", "8i", 0.0804, 0.0804, 0.3584], ["C", "8i", 0.2149, 0.2149, 0.0976], ["C", "16j", 0.0402, 0.1891, 0.2876], ["C", "16j", 0.1063, 0.2557, 0.1613], ["H", "8i", 0.2337, 0.2337, 0.499], ["H", "16j", 0.0445, 0.2231, 0.6661], ["H", "16j", 0.0732, 0.3401, 0.1123]], "relaxed_in": "r²SCAN+rVV10", "starting_structure": "a measured one from the Crystallography Open Database"}, "values": {"powder_d_pm_per_V": 0.22, "largest_d_with_pump_and_harmonic_polarised_alike_pm_per_V": 0.3, "light_polarised_for_that_d": "at θ = 55° from z and φ = 45° from x", "d_pm_per_V": {"d14": 0.26}, "refractive_indices_for_light_polarised": {"across c": 1.693, "along c": 1.627}, "miller_ratio_pm_per_V": 0.038}, "ground_state": {"method": "r²SCAN+rVV10", "program": "dft", "energy_above_hull_meV_per_atom": 142, "magnetic_order": "none"}, "notes_on_the_results": {"notes": ["The remaining notes are on the crystal's structure and ground state.", "Its volume ends 7% smaller than in the measured structure from which it began. The calculation leaves out thermal and zero-point expansion."]}, "run_times": {"this_property": ["r²SCAN DFPT Raman tensors and χ⁽²⁾ with their ground state (46 atoms, 3×3×3 k-mesh, further k-points of its own for the field's response): 54 s on 16 vCPUs (AMD EPYC)."]}}